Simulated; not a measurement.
{"formula": "NaVO(PO4)", "space_group": "Pnma", "property": "infrared spectrum", "method": {"name": "r²SCAN+U (U = 1 eV on V), from the harmonic vibrations at Γ and the Born charges, with those charges from Berry phases, and with the electronic permittivity in HSE06", "program": "dft", "known_error": "In our tests of r²SCAN on 200 measured infrared and Raman lines of 41 crystals, half of the frequencies were within 1.6% and nine in ten within 7%, soft ones worst, but no intensity was compared with a measurement; none of those tests was on a magnet."}, "notes": ["In our tests HSE06's electronic permittivity was 5% below the measured one in MnO, and 7 to 25% below PBEsol+U's in four oxides.", "By symmetry, the optical modes are 13Ag + 8B1g + 13B2g + 8B3g, seen in Raman spectra alone; 15B1u + 10B2u + 15B3u, seen in infrared spectra alone; and 11Au, seen in neither.", "Only a few kinds of bond are examined in naming a mode's motion, so it may also stretch others.", "The lines are at their harmonic, transverse frequencies. Stability away from Γ wasn't calculated. Intensities are areas, averaged over directions and for a mole of the formula as it's written. A relative one has the largest as 100, and is null where symmetry forbids the line. Brackets give the direction of the field that is absorbed. Only the main shares of the kinetic energy are given.", "The remaining notes are on the crystal's structure and ground state.", "r²SCAN+U can choose the wrong magnetic order, or give one to a crystal that really has none.", "A U can give moments to a compound with one d electron that really has none, as it does the metal SrVO₃, and VO₂, whose ions really pair."], "caution": "Some of these results are doubtful; see the notes after them.", "structure": {"cell": {"a": 7.404, "b": 6.387, "c": 7.692}, "sites": [["Na", "4a", 0, 0, 0], ["V", "4c", 0.1726, 0.25, 0.2871], ["P", "4c", 0.3773, 0.25, 0.8933], ["O", "4c", 0.057, 0.25, 0.5081], ["O", "4c", 0.2168, 0.25, 0.022], ["O", "4c", 0.3925, 0.25, 0.3233], ["O", "8d", 0.1343, 0.5576, 0.2726]], "relaxed_in": "r²SCAN+U (U = 1 eV on V)", "starting_structure": "a calculated one from the Materials Project"}, "values": {"infrared_active_lines": 40, "strongest_line_cm-1": 973, "its_intensity_km_per_mol": 1864, "total_intensity_km_per_mol": 8302, "highest_polar_longitudinal_frequency_cm-1": 1179, "lines": [{"frequency_cm-1": 52, "symmetry": "Au", "relative_intensity": null, "raman_active": false, "kinetic_energy": "O 45%, Na 37%, V 17%"}, {"frequency_cm-1": 98, "symmetry": "B2u (∥ b)", "relative_intensity": 0, "raman_active": false, "kinetic_energy": "Na 67%, O 27%"}, {"frequency_cm-1": 99, "symmetry": "B3g", "relative_intensity": null, "raman_active": true, "kinetic_energy": "O 93%"}, {"frequency_cm-1": 120, "symmetry": "B1g", "relative_intensity": null, "raman_active": true, "kinetic_energy": "O 84%, V 16%"}, {"frequency_cm-1": 133, "symmetry": "B1u (∥ c)", "relative_intensity": 0, "raman_active": false, "kinetic_energy": "O 39%, Na 25%, V 22%"}, {"frequency_cm-1": 143, "symmetry": "Au", "relative_intensity": null, "raman_active": false, "kinetic_energy": "Na 89%"}, {"frequency_cm-1": 150, "symmetry": "B3u (∥ a)", "relative_intensity": 2, "raman_active": false, "kinetic_energy": "O 34%, Na 33%, V 27%"}, {"frequency_cm-1": 159, "symmetry": "B2u (∥ b)", "relative_intensity": 0, "raman_active": false, "kinetic_energy": "Na 83%"}, {"frequency_cm-1": 161, "symmetry": "Ag", "relative_intensity": null, "raman_active": true, "kinetic_energy": "V 49%, O 47%"}, {"frequency_cm-1": 163, "symmetry": "Au", "relative_intensity": null, "raman_active": false, "kinetic_energy": "O 41%, Na 25%, P 18%"}, {"frequency_cm-1": 170, "symmetry": "B3g", "relative_intensity": null, "raman_active": true, "kinetic_energy": "O 48%, V 27%, P 25%"}, {"frequency_cm-1": 180, "symmetry": "B3u (∥ a)", "relative_intensity": 3, "raman_active": false, "kinetic_energy": "Na 72%, O 23%"}, {"frequency_cm-1": 182, "symmetry": "Ag", "relative_intensity": null, "raman_active": true, "kinetic_energy": "O 62%, P 32%"}, {"frequency_cm-1": 184, "symmetry": "B1g", "relative_intensity": null, "raman_active": true, "kinetic_energy": "O 51%, V 34%"}, {"frequency_cm-1": 185, "symmetry": "B1u (∥ c)", "relative_intensity": 0, "raman_active": false, "kinetic_energy": "Na 75%"}, {"frequency_cm-1": 195, "symmetry": "B1u (∥ c)", "relative_intensity": 0, "raman_active": false, "kinetic_energy": "O 49%, Na 44%"}, {"frequency_cm-1": 199, "symmetry": "B2g", "relative_intensity": null, "raman_active": true, "kinetic_energy": "O 60%, P 20%, V 20%"}, {"frequency_cm-1": 209, "symmetry": "B2g", "relative_intensity": null, "raman_active": true, "kinetic_energy": "O 62%, P 26%"}, {"frequency_cm-1": 216, "symmetry": "B3g", "relative_intensity": null, "raman_active": true, "kinetic_energy": "O 80%, V 20%"}, {"frequency_cm-1": 217, "symmetry": "B3u (∥ a)", "relative_intensity": 6, "raman_active": false, "kinetic_energy": "O 44%, Na 40%"}, {"frequency_cm-1": 236, "symmetry": "Au", "relative_intensity": null, "raman_active": false, "kinetic_energy": "Na 50%, O 45%"}, {"frequency_cm-1": 240, "symmetry": "B1u (∥ c)", "relative_intensity": 1, "raman_active": false, "kinetic_energy": "Na 44%, O 40%"}, {"frequency_cm-1": 244, "symmetry": "B2u (∥ b)", "relative_intensity": 2, "raman_active": false, "kinetic_energy": "O 81%, Na 17%"}, {"frequency_cm-1": 252, "symmetry": "B1g", "relative_intensity": null, "raman_active": true, "kinetic_energy": "O 87%"}, {"frequency_cm-1": 258, "symmetry": "Au", "relative_intensity": null, "raman_active": false, "kinetic_energy": "O 64%, Na 24%"}, {"frequency_cm-1": 258, "symmetry": "Ag", "relative_intensity": null, "raman_active": true, "kinetic_energy": "V 60%, O 40%"}, {"frequency_cm-1": 268, "symmetry": "B2g", "relative_intensity": null, "raman_active": true, "kinetic_energy": "O 93%"}, {"frequency_cm-1": 272, "symmetry": "B3u (∥ a)", "relative_intensity": 0, "raman_active": false, "kinetic_energy": "V 34%, Na 34%, O 28%"}, {"frequency_cm-1": 274, "symmetry": "B2g", "relative_intensity": null, "raman_active": true, "kinetic_energy": "V 67%, O 31%"}, {"frequency_cm-1": 289, "symmetry": "Ag", "relative_intensity": null, "raman_active": true, "kinetic_energy": "O 73%, P 21%"}, {"frequency_cm-1": 291, "symmetry": "B2u (∥ b)", "relative_intensity": 0, "raman_active": false, "kinetic_energy": "Na 48%, O 47%"}, {"frequency_cm-1": 296, "symmetry": "B3u (∥ a)", "relative_intensity": 0, "raman_active": false, "kinetic_energy": "O 59%, V 18%"}, {"frequency_cm-1": 300, "symmetry": "Ag", "relative_intensity": null, "raman_active": true, "kinetic_energy": "O 79%"}, {"frequency_cm-1": 300, "symmetry": "B2u (∥ b)", "relative_intensity": 0, "raman_active": false, "kinetic_energy": "O 63%, Na 31%"}, {"frequency_cm-1": 301, "symmetry": "Au", "relative_intensity": null, "raman_active": false, "kinetic_energy": "O 62%, Na 26%"}, {"frequency_cm-1": 310, "symmetry": "B1u (∥ c)", "relative_intensity": 0, "raman_active": false, "kinetic_energy": "O 62%, Na 24%"}, {"frequency_cm-1": 313, "symmetry": "B3u (∥ a)", "relative_intensity": 1, "raman_active": false, "kinetic_energy": "O 64%, Na 22%"}, {"frequency_cm-1": 324, "symmetry": "B2g", "relative_intensity": null, "raman_active": true, "kinetic_energy": "O 68%, V 20%"}, {"frequency_cm-1": 338, "symmetry": "B1u (∥ c)", "relative_intensity": 3, "raman_active": false, "kinetic_energy": "O 61%, V 24%"}, {"frequency_cm-1": 340, "symmetry": "B3u (∥ a)", "relative_intensity": 6, "raman_active": false, "kinetic_energy": "O 39%, Na 30%, V 25%"}, {"frequency_cm-1": 345, "symmetry": "B2u (∥ b)", "relative_intensity": 24, "raman_active": false, "kinetic_energy": "O 60%, V 29%"}, {"frequency_cm-1": 350, "symmetry": "Ag", "relative_intensity": null, "raman_active": true, "kinetic_energy": "O 64%, V 34%"}, {"frequency_cm-1": 354, "symmetry": "Au", "relative_intensity": null, "raman_active": false, "kinetic_energy": "O 72%, V 22%"}, {"frequency_cm-1": 356, "symmetry": "B3g", "relative_intensity": null, "raman_active": true, "kinetic_energy": "O 97%"}, {"frequency_cm-1": 363, "symmetry": "B1g", "relative_intensity": null, "raman_active": true, "kinetic_energy": "O 77%, V 19%"}, {"frequency_cm-1": 369, "symmetry": "B3u (∥ a)", "relative_intensity": 7, "raman_active": false, "kinetic_energy": "O 39%, Na 35%, V 21%"}, {"frequency_cm-1": 377, "symmetry": "B3g", "relative_intensity": null, "raman_active": true, "kinetic_energy": "O 57%, V 39%"}, {"frequency_cm-1": 380, "symmetry": "B1g", "relative_intensity": null, "raman_active": true, "kinetic_energy": "O 77%, V 20%"}, {"frequency_cm-1": 386, "symmetry": "B2g", "relative_intensity": null, "raman_active": true, "kinetic_energy": "O 66%, V 31%"}, {"frequency_cm-1": 388, "symmetry": "B1u (∥ c)", "relative_intensity": 0, "raman_active": false, "kinetic_energy": "Na 56%, V 25%, O 18%"}, {"frequency_cm-1": 393, "symmetry": "Au", "relative_intensity": null, "raman_active": false, "kinetic_energy": "O 54%, Na 34%"}, {"frequency_cm-1": 401, "symmetry": "B2u (∥ b)", "relative_intensity": 23, "raman_active": false, "kinetic_energy": "O 63%, Na 25%"}, {"frequency_cm-1": 405, "symmetry": "B1g", "relative_intensity": null, "raman_active": true, "kinetic_energy": "O 98%"}, {"frequency_cm-1": 411, "symmetry": "B2u (∥ b)", "relative_intensity": 9, "raman_active": false, "kinetic_energy": "O 85%"}, {"frequency_cm-1": 425, "symmetry": "B1u (∥ c)", "relative_intensity": 25, "raman_active": false, "kinetic_energy": "V 52%, O 45%"}, {"frequency_cm-1": 431, "symmetry": "B3g", "relative_intensity": null, "raman_active": true, "kinetic_energy": "O 99%"}, {"frequency_cm-1": 433, "symmetry": "Au", "relative_intensity": null, "raman_active": false, "kinetic_energy": "O 87%"}, {"frequency_cm-1": 470, "symmetry": "Ag", "relative_intensity": null, "raman_active": true, "kinetic_energy": "O 95%"}, {"frequency_cm-1": 479, "symmetry": "B1u (∥ c)", "relative_intensity": 3, "raman_active": false, "kinetic_energy": "O 98%"}, {"frequency_cm-1": 481, "symmetry": "B2g", "relative_intensity": null, "raman_active": true, "kinetic_energy": "O 86%"}, {"frequency_cm-1": 502, "symmetry": "B3u (∥ a)", "relative_intensity": 5, "raman_active": false, "kinetic_energy": "O 89%"}, {"frequency_cm-1": 531, "symmetry": "Au", "relative_intensity": null, "raman_active": false, "kinetic_energy": "O 63%, P 28%"}, {"frequency_cm-1": 539, "symmetry": "B2u (∥ b)", "relative_intensity": 0, "raman_active": false, "kinetic_energy": "O 59%, P 30%"}, {"frequency_cm-1": 555, "symmetry": "B3g", "relative_intensity": null, "raman_active": true, "kinetic_energy": "O 69%, P 26%"}, {"frequency_cm-1": 558, "symmetry": "B1g", "relative_intensity": null, "raman_active": true, "kinetic_energy": "O 71%, P 22%"}, {"frequency_cm-1": 601, "symmetry": "Ag", "relative_intensity": null, "raman_active": true, "kinetic_energy": "O 71%, P 25%"}, {"frequency_cm-1": 602, "symmetry": "B3u (∥ a)", "relative_intensity": 2, "raman_active": false, "kinetic_energy": "O 62%, P 33%"}, {"frequency_cm-1": 605, "symmetry": "B1u (∥ c)", "relative_intensity": 4, "raman_active": false, "kinetic_energy": "O 73%, P 25%"}, {"frequency_cm-1": 612, "symmetry": "B1u (∥ c)", "relative_intensity": 0, "raman_active": false, "kinetic_energy": "O 61%, P 34%"}, {"frequency_cm-1": 613, "symmetry": "B2g", "relative_intensity": null, "raman_active": true, "kinetic_energy": "O 70%, P 28%"}, {"frequency_cm-1": 614, "symmetry": "Ag", "relative_intensity": null, "raman_active": true, "kinetic_energy": "O 64%, P 29%"}, {"frequency_cm-1": 617, "symmetry": "B3u (∥ a)", "relative_intensity": 0, "raman_active": false, "kinetic_energy": "O 72%, P 21%"}, {"frequency_cm-1": 629, "symmetry": "B2g", "relative_intensity": null, "raman_active": true, "kinetic_energy": "O 68%, P 23%"}, {"frequency_cm-1": 801, "symmetry": "B3u (∥ a)", "relative_intensity": 95, "raman_active": false, "kinetic_energy": "O 81%, V 17%"}, {"frequency_cm-1": 805, "symmetry": "Ag", "relative_intensity": null, "raman_active": true, "kinetic_energy": "O 81%, V 17%"}, {"frequency_cm-1": 913, "symmetry": "B1u (∥ c)", "relative_intensity": 2, "raman_active": false, "kinetic_energy": "O 72%, V 23%"}, {"frequency_cm-1": 918, "symmetry": "B2g", "relative_intensity": null, "raman_active": true, "kinetic_energy": "O 69%, V 20%"}, {"frequency_cm-1": 972, "symmetry": "Au", "relative_intensity": null, "raman_active": false, "kinetic_energy": "O 58%, P 42%", "motion": "stretches P–O"}, {"frequency_cm-1": 973, "symmetry": "B2u (∥ b)", "relative_intensity": 100, "raman_active": false, "kinetic_energy": "O 57%, P 42%", "motion": "stretches P–O"}, {"frequency_cm-1": 973, "symmetry": "B3g", "relative_intensity": null, "raman_active": true, "kinetic_energy": "O 57%, P 42%", "motion": "stretches P–O"}, {"frequency_cm-1": 979, "symmetry": "B3u (∥ a)", "relative_intensity": 22, "raman_active": false, "kinetic_energy": "O 78%, P 21%", "motion": "stretches P–O"}, {"frequency_cm-1": 983, "symmetry": "B1g", "relative_intensity": null, "raman_active": true, "kinetic_energy": "O 56%, P 44%", "motion": "stretches P–O"}, {"frequency_cm-1": 985, "symmetry": "B1u (∥ c)", "relative_intensity": 45, "raman_active": false, "kinetic_energy": "O 72%, P 28%", "motion": "stretches P–O"}, {"frequency_cm-1": 987, "symmetry": "Ag", "relative_intensity": null, "raman_active": true, "kinetic_energy": "O 66%, P 33%", "motion": "stretches P–O"}, {"frequency_cm-1": 1000, "symmetry": "B2g", "relative_intensity": null, "raman_active": true, "kinetic_energy": "O 91%", "motion": "stretches P–O"}, {"frequency_cm-1": 1003, "symmetry": "Ag", "relative_intensity": null, "raman_active": true, "kinetic_energy": "O 70%, P 30%", "motion": "stretches P–O"}, {"frequency_cm-1": 1014, "symmetry": "B1u (∥ c)", "relative_intensity": 6, "raman_active": false, "kinetic_energy": "O 85%", "motion": "stretches P–O"}, {"frequency_cm-1": 1017, "symmetry": "B2g", "relative_intensity": null, "raman_active": true, "kinetic_energy": "O 64%, P 36%", "motion": "stretches P–O"}, {"frequency_cm-1": 1021, "symmetry": "B3u (∥ a)", "relative_intensity": 21, "raman_active": false, "kinetic_energy": "O 82%, P 17%", "motion": "stretches P–O"}, {"frequency_cm-1": 1028, "symmetry": "Ag", "relative_intensity": null, "raman_active": true, "kinetic_energy": "O 88%", "motion": "stretches P–O"}, {"frequency_cm-1": 1091, "symmetry": "B2g", "relative_intensity": null, "raman_active": true, "kinetic_energy": "O 71%, P 26%", "motion": "stretches P–O"}, {"frequency_cm-1": 1111, "symmetry": "B1u (∥ c)", "relative_intensity": 20, "raman_active": false, "kinetic_energy": "O 68%, P 30%", "motion": "stretches P–O"}, {"frequency_cm-1": 1134, "symmetry": "B3u (∥ a)", "relative_intensity": 4, "raman_active": false, "kinetic_energy": "O 64%, P 35%", "motion": "stretches P–O"}]}, "ground_state": {"method": "r²SCAN+U", "program": "dft", "energy_above_hull_meV_per_atom": 32, "magnetic_order": "antiferromagnetic"}, "notes_on_the_results": {"notes": ["The second strongest line, at 801 cm⁻¹, is 95% as strong as the strongest, so a small error could make them change places.", "The Born charges, as means over directions and each element's atoms, are 1.11 for Na, 4.50 for V, 4.36 for P and −1.99 for O. A line's dipole needn't follow from the mean Born charges, since their principal values run from 3.20 to 5.89 for V and from −4.14 to −0.80 for O.", "The remaining notes are on the crystal's structure and ground state.", "The crystal lies 32 meV per atom above another structure of this formula, a measured one (COD 8104522) in space group P2_1/c."]}, "run_times": {"this_property": ["r²SCAN+U finite-difference Γ-point phonons with their ground state (32 atoms, 48 k-points, spin-polarised): 33 min on 16 vCPUs (Intel Xeon).", "r²SCAN+U single point with Berry-phase polarisation, 30 runs (32 atoms, 80 k-points, spin-polarised): 37 s to 2.9 min each on 16 vCPUs (Intel Xeon), summing to 33 min.", "HSE06 single point (32 atoms, 3×3×3 k-mesh, spin-polarised): 6.6 min on 16 vCPUs (Intel Xeon).", "HSE06 DFPT permittivity and Born charges with their ground state (32 atoms, 3×3×3 k-mesh, further k-points of its own for the field's response, spin-polarised): 17 min on 32 vCPUs (Intel Xeon).", "Together these used 28 vCPU-hours."]}}